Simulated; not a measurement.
{"formula": "La5Ag", "space_group": "Cm", "property": "relaxed structure and formation energy", "method": {"name": "r²SCAN", "program": "dft", "known_error": "On alloys and other crystals with few anions or none in our tests, it missed measured formation enthalpies by 0.05 eV per atom and volumes by 1.5% on average. Its competing phases and elements may have used any of our builds. Put on one zero, their energies agreed within 0.13 meV per atom in nine of ten, but about one magnetic run in fifty ended in another state."}, "notes": ["The hull is built from a list of measured and predicted phases of these elements, in the same method. Most of those were relaxed by a learned potential and then loosely by DFT, which in a few left the potential's cell as it was.", "In our tests the cohesive energies of 22 transition metals missed by 0.4 eV per atom on average, and a compound carries its elements' errors in proportion.", "The states at the Fermi level are averaged over about 0.1 eV.", "A label such as La1 counts that element's sites, in the structure's order.", "The crystal's structure is within 0.1 Å of space group C2/m.", "The formation energy is relative to double hcp La and fcc Ag.", "r²SCAN can give a metal moments that are too large, or that the real one lacks, and can choose the wrong order."], "values": {"formation_energy_eV_per_atom": -0.079, "energy_above_hull_meV_per_atom": 23, "cohesive_energy_eV_per_atom": 3.83, "band_gap_eV": 0.0, "states_at_fermi_level_per_eV_per_atom": 1.11, "unenhanced_sommerfeld_coefficient_mJ_per_K2_per_mol_of_atoms": 2.62, "density_g_per_cm3": 6.35, "volume_Å3_per_atom": 34.97, "magnetic_order": "ferrimagnetic", "kind_of_order_is_decided_in_this_method": true, "net_moment_μB_per_formula_unit": 0.03, "dimensions_of_bonding": 3, "is_polar": false, "nearest_neighbours_Å": {"La–Ag": 3.2, "La–La": 3.58}, "neighbours": {"La1": "2 Ag at 3.43 Å and 11 La at 3.71 to 3.97 Å", "La2": "2 Ag at 3.20 Å (74° apart) and 10 La at 3.58 to 3.88 Å", "La3": "2 Ag at 3.20 Å (74° apart) and 10 La at 3.58 to 3.90 Å", "La4": "2 Ag at 3.41 Å and 11 La at 3.74 to 3.95 Å", "La5": "12 La at 3.65 to 3.97 Å", "Ag": "8 La (4 at 3.20, 2 at 3.41 and 2 at 3.43 Å)"}, "shortest_distances_of_other_pairs_Å": {"Ag–Ag": 3.85}, "energy_above_that_mixture_meV_per_atom": 11}, "structure": {"cell": {"a": 12.935, "b": 3.853, "c": 9.069, "beta": 111.83}, "sites": [["La", "2a", 0, 0, 0], ["La", "2a", 0.0297, 0, 0.4416], ["La", "2a", 0.3092, 0, 0.1655], ["La", "2a", 0.3408, 0, 0.6102], ["La", "2a", 0.6695, 0, 0.8032], ["Ag", "2a", 0.6712, 0, 0.3064]], "relaxed_in": "r²SCAN", "before_relaxation": {"source": "a calculated one from the Alexandria database", "space_group": "Cm", "cell": {"a": 12.752, "b": 3.814, "c": 8.949, "beta": 110.8}, "sites": [["La", "2a", 0, 0, 0], ["La", "2a", 0.0163, 0, 0.4326], ["La", "2a", 0.3036, 0, 0.1433], ["La", "2a", 0.3345, 0, 0.6118], ["La", "2a", 0.6543, 0, 0.7862], ["Ag", "2a", 0.676, 0, 0.3135]]}}, "notes_on_the_results": {"notes": ["DFT reaches this structure both by itself and after a learned potential has taken the relaxation's first steps. No distortion of lower symmetry was looked for, except any that an order of spins or orbitals brings, so the crystal may be unstable against one.", "The crystal lies 23 meV per atom above another structure of this formula, one from Alexandria in space group P4/mmm. That structure has a formation energy of −0.103 eV per atom and 34.5 Å³ per atom, and is listed with 6 atoms in its primitive cell. On its own mesh of k-points, that structure's gap is zero in r²SCAN."]}, "run_times": {"relaxation_and_ground_state": ["The learned potential PET-MAD, first guess at the structure, which DFT may not use (6 atoms): 12 s on 4 vCPUs (AMD EPYC).", "r²SCAN single point, 12 runs (6 atoms): from 13 s (144 k-points, light settings) to 2.6 min (144 k-points, spin-polarised, light settings) on 4 vCPUs (AMD EPYC), summing to 15 min.", "r²SCAN relaxation, 5 runs (6 atoms): from 34 s (100 k-points, spin-polarised, 4 steps) to 3.6 min (441 k-points, spin-polarised, 8 steps) on 16 vCPUs (AMD EPYC), summing to 8.3 min.", "r²SCAN single point with band energies (6 atoms, 441 k-points, bands at 282 k-points, spin-polarised): 77 s on 16 vCPUs (AMD EPYC).", "Together these used 3.6 vCPU-hours."]}}